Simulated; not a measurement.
{"property": "migration barrier, by several methods", "host": "AlN", "host_structure": "wurtzite", "defect": "interstitial Zn", "charge": 0, "unpaired_electrons": 0, "definition": "The highest point of the lowest path that was found on which the guest can travel without end in at least one direction, counted from the defect's lowest form (a form is a relaxed local minimum), at a fixed charge and spin. As for diffusion in equilibrium, the path needn't pass through that form, though a guest that starts there has to get out of it first. The guest may take a host atom's site while that atom stays beside it (within 3.3 Å for the lowest form, unless the path has a lower one, and about 4.7 Å on the way, or 0.3 Å more in the larger cell). It leaves out the energy to form the defect, and any trapping at others. That path is r²SCAN's, for travel within the (0 0 1) plane. A rough first look in r²SCAN tried the charges +2 and 0. This one was taken as the lowest of those over part of the gap. It needn't be the stable one at a given Fermi level.", "in_every_method": "The structures are r²SCAN's, in fixed supercells on the host's r²SCAN lattice, and the other methods' values are at those. A method shares the doubts of those that it builds on. There is no zero-point, thermal or spin–orbit term, and the two functionals have no added dispersion term. The values are for supercells with no spin polarisation, and a state with opposite moments on two parts of the defect can be lower.", "check_against_measurements": "Only the two functionals were set against measurements of anything like this defect. The search can miss a lower form or path, which no later method would mend, and a measured barrier can include trapping or be along a harder direction.", "methods": [{"method": "r²SCAN", "program": "dft", "how": "Plane-wave PAW DFT, on the host's r²SCAN lattice, with the supercell fixed and all atoms free. Forms were relaxed from many starts and joined by climbing-image elastic bands, in r²SCAN at 420 eV, in 96 sites with one mean-value k-point. The search then went on from its low forms and hops in 300 sites with the Γ point. In all it took 99 relaxations and 73 bands in r²SCAN. r²SCAN's barrier is from single points on the deciding structures, at 520 eV with one mean-value k-point. Those runs were made earlier, and aren't among the times below.", "known_error": "It missed 10 loosely measured barriers of interstitials, most in nitrides, by 0.43 eV on average (at worst 1.15 too low).", "barrier_eV": 0.4}, {"method": "HSE06", "program": "dft", "how": "r²SCAN's value, plus the change from r²SCAN to HSE06 in self-consistent single points, in 96 sites at 520 eV with one mean-value k-point.", "known_error": "With its own structures it did about as well as r²SCAN on those.", "barrier_eV": 0.41}, {"method": "RPA+ on r²SCAN's orbitals", "program": "dft", "how": "r²SCAN's value, plus the change from r²SCAN to exact exchange with random-phase correlation and a local short-range correction, evaluated once on r²SCAN's orbitals. That is for the whole cell of 96 sites at 500 eV, without the cores' correlation, at the one k-point (½, ½, 0).", "known_error": "It wasn't checked on this sort of defect, and was no nearer than r²SCAN to other guests' measured barriers. Another k-point moved its change by up to 0.24 eV in a test with a small gap, and by 0.03 or less in four others.", "barrier_eV": 0.47, "each_run_with_its_scf": ["7.6 minutes on 32 vCPUs, with 18 GiB", "7.5 minutes on 32 vCPUs, with 18 GiB"]}, {"method": "RPA+ on HSE06's orbitals", "program": "dft", "how": "HSE06's value, plus the change from HSE06 to exact exchange with random-phase correlation and a local short-range correction, evaluated once on HSE06's orbitals. That is for the whole cell of 96 sites at 500 eV, without the cores' correlation, at the one k-point (½, ½, 0).", "known_error": "It wasn't checked on this sort of defect, and was no nearer than r²SCAN to other guests' measured barriers. Other k-points moved its change by up to 0.05 eV in five hops in Si and Ge.", "barrier_eV": 0.47, "each_run_with_its_scf": ["9.7 minutes on 32 vCPUs, with 25 GiB", "10.4 minutes on 32 vCPUs, with 25 GiB"]}, {"method": "CCSD(T) embedded in RPA+", "program": "dft", "how": "The value in RPA+ on HSE06's orbitals, plus the change when coupled cluster with singles, doubles and perturbative triples replaces it for 60 electrons on and around 1 Zn, 6 N and 8 Al, in the same cell and at the same k-point. It keeps about 8 to 11 virtual natural orbitals for each occupied one, with an MP2 correction for more. The rest of the crystal stays in RPA+.", "known_error": "It wasn't checked on this sort of defect, and was no nearer than r²SCAN to other guests' measured barriers. A larger region or more virtual orbitals moved it by up to 0.03 eV in five simple closed-shell hops.", "barrier_eV": 0.44, "each_run_with_its_scf_and_rpa": ["37.2 minutes on 32 vCPUs, with 42 GiB", "43.3 minutes on 32 vCPUs, with 41 GiB"]}], "warnings_in_those_runs": {"correlation_precision": "With these settings, the correlated method runs partly below double precision."}, "structures": {"about": "r²SCAN's places in the smaller cell, in Å, of the atoms near the change, at the minimum and then at the saddle, where like atoms are paired by nearness. The saddle needn't lie beside the minimum, so the arrows needn't show a single hop, and an atom's periodic image may be nearer to the guest than the place that is shown. A star marks CCSD(T)'s region.", "unit_cell_ang": [[3.107, 0.0, 0.0], [-1.553, 2.69, 0.0], [0.0, 0.0, 4.978]], "supercell_ang": [[0.0, 0.0, 9.957], [0.0, 10.762, 0.0], [-9.32, 5.381, 0.0]], "atoms": ["Zn* 0.00 0.00 0.00 → 0.23 -0.47 0.03", "N* 0.48 -2.07 0.74 → 0.49 -2.06 1.21", "Al* 0.49 -2.05 -1.29 → 0.50 -1.97 -1.72", "Al* 0.53 -3.90 1.27 → 0.52 -3.90 1.34", "N* 0.54 -3.89 -1.78 → 0.53 -3.85 -1.83", "N* -1.10 -1.38 -2.09 → -1.19 -1.30 -2.18", "Al* 2.11 -1.21 1.30 → 2.16 -1.23 1.43", "N* 2.12 -1.22 -1.83 → 2.21 -1.21 -1.98", "Al* -1.12 -1.34 1.56 → -1.19 -1.30 1.64", "N* -1.00 0.58 1.53 → -1.01 0.54 1.22", "N* 2.04 0.62 0.74 → 2.06 0.58 0.73", "Al* -0.92 0.54 -1.96 → -0.93 0.51 -1.73", "Al* 0.60 1.64 1.55 → 0.55 1.57 1.43", "Al* 2.02 0.61 -1.29 → 2.03 0.57 -1.29", "Al* 0.58 -2.15 3.79 → 0.57 -2.13 3.71", "N 0.59 -2.14 -4.31 → 0.58 -2.11 -4.31", "N 0.65 1.64 -2.09 → 0.59 1.61 -1.98", "N 0.54 -3.92 3.16 → 0.53 -3.96 3.24", "Al 2.11 -1.22 -3.71 → 2.17 -1.19 -3.84", "Al 0.54 -3.90 -3.68 → 0.54 -3.91 -3.75", "N 2.09 -1.21 3.18 → 2.16 -1.18 3.29", "N -1.05 -1.32 3.40 → -1.10 -1.24 3.48", "Al -1.05 -1.31 -3.94 → -1.10 -1.24 -4.03", "Al -2.57 -2.11 -1.25 → -2.58 -2.10 -1.25", "N -2.58 -2.11 0.69 → -2.59 -2.10 0.70", "N -1.03 -4.79 0.68 → -1.02 -4.78 0.69", "Al -1.02 -4.78 -1.21 → -1.01 -4.76 -1.21", "N 2.09 -4.77 0.68 → 2.07 -4.76 0.69", "N 3.64 -2.10 0.69 → 3.64 -2.10 0.69", "Al 3.65 -2.10 -1.22 → 3.66 -2.10 -1.23", "Al 2.10 -4.77 -1.21 → 2.08 -4.74 -1.21"]}, "run_times": ["r²SCAN single point, in the DFT code, 2 runs (97 atoms): 7 to 8 s each on 16 vCPUs (AMD EPYC).", "HSE06 single point, in the DFT code, 2 runs (97 atoms): 32 to 37 s each on 16 vCPUs (AMD EPYC).", "RPA+ single point on r²SCAN's orbitals, in the DFT code, 2 runs (97 atoms): 448 to 459 s each on 32 vCPUs (AMD EPYC).", "RPA+ single point on HSE06's orbitals, in the DFT code, 2 runs (97 atoms): 585 to 629 s each on 32 vCPUs (AMD EPYC).", "CCSD(T) within RPA+ single point on HSE06's orbitals, in the DFT code, 2 runs (97 atoms): 2,231 to 2,598 s each on 32 vCPUs (AMD EPYC)."]}